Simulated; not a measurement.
{"formula": "Cu3InSe4", "space_group": "I-42m", "property": "band gap", "method": {"name": "HSE06, without phonons or spin–orbit coupling", "program": "dft", "known_error": "In our tests HSE06 closed several narrow gaps, of up to 0.3 eV, and an optical one of 0.75 eV. A zero can also be false where the real crystal has a lower symmetry."}, "notes": ["The calculation keeps the crystal's symmetry, so it could miss a gap that needs orbitals or charges to order, or atoms to pair."], "structure": {"cell": {"a": 5.639, "c": 11.193}, "sites": [["Cu", "2a", 0, 0, 0], ["Cu", "4d", 0, 0.5, 0.25], ["In", "2b", 0, 0, 0.5], ["Se", "8i", 0.232, 0.232, 0.1335]], "relaxed_in": "r²SCAN", "starting_structure": "a guess, made by putting other elements into another crystal's structure, and relaxing or resizing it with learned potentials"}, "values": {"band_gap_eV": 0.0, "band_gap_with_spin_orbit_eV": null}, "ground_state": {"method": "r²SCAN", "program": "dft", "energy_above_hull_meV_per_atom": 2, "band_gap_eV": 0.0, "magnetic_order": "none"}, "notes_on_the_results": {"notes": ["HSE06 with spin–orbit coupling wasn't run, since so plain a metal would have no gap with it either.", "The remaining notes are on the crystal's structure and ground state.", "An estimate puts this formula's other structure higher. It rests on a stored DFT result in the DFT code's r²SCAN+rVV10, shifted by a fit to the scale of the DFT code's r²SCAN. Only the shift depends on a structure that a learned potential relaxed."]}, "run_times": {"this_property": ["HSE06 single point with band energies (8 atoms, 75 k-points, bands at 8 k-points): 28 s on 16 vCPUs (AMD EPYC).", "HSE06 single point (8 atoms, 75 k-points): 16 s on 16 vCPUs (AMD EPYC).", "Together these used 12 vCPU-minutes."]}}